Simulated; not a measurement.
{"formula": "ZnS", "space_group": "F-43m", "property": "a dopant's or impurity's charge states, levels and formation energy", "of": {"defect": "La on Zn's site"}, "series": ["Guests on Zn's site in ZnS (F-43m)", "La on Zn's site in different crystals"], "results": {"r²SCAN": {"method": {"name": "r²SCAN supercell at one k-point, searched from several starting structures in PBEsol, corrected for its size, and set against HSE06's band edges, with the energies of the states that are stable or nearly so from a larger supercell of 128 atoms", "program": "VASP 6.6.1 for the supercells and the alignment of the band edges, and our DFT code for the host's permittivities, gap in HSE06 and competing phases, with our own scripts for the search, the relaxations and the size correction", "known_error": "As it's run here, 16 levels of single donors were 0.12 eV from measured ones on average, or 39% of their mean depth. It gave no value for 4 more, which may be the harder ones. The tests of the method as it's run here weren't blind: the calculation, and our rules for which values count, were refined after results on those cases had been seen, though nothing was fitted to them. With earlier builds and no larger supercell, a blind test missed our pass mark on 20 donors, whose depths were 0.15 eV from measured ones on average (75% of the mean depth). Formation energies were checked only for 8 interstitial 3d metals in Si, and were 0.43 eV (16%) from measured ones on average, and mostly too low.", "formation_energies": "They are VASP's, all raised by 0.04 eV, which is our DFT code's difference from it on single points at a charge of +1, each with its own elements. That is because VASP's PAW files here are lighter."}, "values": {"host_band_gap_in_HSE06_eV": 3.38, "stable_charges": [1, 0], "further_charges_may_be_stable": true, "transition_levels": [{"charges": "+1/0", "above_valence_band_eV": null, "below_conduction_band_eV": null}], "formation_energy_with_fermi_level_at_valence_band_top_eV": {"+1": 0.12, "0": null, "-1": 7.04}, "formation_energy_with_fermi_level_in_mid_gap_eV": 1.81, "growth_for_these_energies": {"favours_the_defect": "most", "chemical_potentials_from_elements_at_0_K_eV": {"La": -3.33, "Zn": -0.01}, "in_equilibrium_with": ["solid LaZn₁₃ from the Materials Project", "solid La₂S₃ from the Materials Project"]}, "unpaired_electrons": {"+1": 0, "0": 1}}, "bader_charges": {"method": "Bader's partition of r²SCAN's density in our DFT code, on VASP's structures and spins, in units of e. They are usually much smaller than formal charges.", "by_the_cell's_charge": {"+1": {"guest": 1.88, "atom_that_it_replaces": 0.97, "nearest_neighbours": [{"element": "S", "count": 4, "mean_charge": -1.05, "in_the_perfect_crystal": -0.97}]}}}, "second_code": {"method": "Our DFT code repeated the stable states in r²SCAN as single points on VASP's structures and spins, with its own PAW files and its own energies of the elements. It then searched each for a lower electronic state, with the spin free and the atoms held. The structures, the band edges, any change in a larger supercell and any hydrogen-like estimate are taken from the first calculation, so those aren't checked. For a localised carrier only the closed shell at its structure was repeated, since its energy is taken from that.", "formation_energy_from_the_elements_in_mid_gap": {"VASP_eV": -1.56, "dft_eV": -1.51, "difference_as_percent": 2.8}, "search_by_charge": {"+1": "It found no state more than 0.05 eV lower."}}}, "HSE06": {"method": {"name": "HSE06 supercell at one k-point, with the atoms relaxed from where r²SCAN left them after a search in PBEsol, and also from where the other hybrid did, and corrected for its size, with r²SCAN's changes of energy in a larger supercell of 128 atoms", "program": "Our DFT code, after the semilocal runs in VASP 6.6.1, with our own scripts for the search, the relaxations and the size correction", "known_error": "As it's run here, 19 levels of single donors were 0.10 eV from measured ones on average, or 32% of their mean depth. It gave no value for 1 more, which may be the harder ones. The tests of the method as it's run here weren't blind: the calculation, and our rules for which values count, were refined after results on those cases had been seen, though nothing was fitted to them. With an earlier build of VASP, no larger supercell and the atoms held, a blind test missed our pass mark on 20 donors, whose depths were 0.13 eV from measured ones on average (59% of the mean depth)."}, "values": {"host_band_gap_eV": 3.38, "stable_charges": null, "transition_levels": [{"charges": "+1/0", "above_valence_band_eV": null, "below_conduction_band_eV": null}]}}, "DD-RSH-CAM": {"method": {"name": "DD-RSH-CAM supercell at one k-point, with the atoms relaxed from where r²SCAN left them after a search in PBEsol, and also from where the other hybrid did, and corrected for its size, with r²SCAN's changes of energy in a larger supercell of 128 atoms", "program": "Our DFT code, after the semilocal runs in VASP 6.6.1, with our own scripts for the search, the relaxations and the size correction", "known_error": "As it's run here, 20 levels of single donors were 0.15 eV from measured ones on average, or 50% of their mean depth, and mostly too deep. The tests of the method as it's run here weren't blind: the calculation, and our rules for which values count, were refined after results on those cases had been seen, though nothing was fitted to them. With an earlier build of VASP, no larger supercell and the atoms held, a blind test missed our pass mark on 17 donors, whose depths were 0.19 eV from measured ones on average (79% of the mean depth)."}, "values": {"host_band_gap_eV": 4.09, "stable_charges": null, "transition_levels": [{"charges": "+1/0", "above_valence_band_eV": null, "below_conduction_band_eV": null}]}}}, "formation_energy_from_the_elements_in_mid_gap": {"about": "The guest comes from its element at 0 K, and any atom that it replaces returns to its own, so no compound limits their chemical potentials. The Fermi level is in the middle of HSE06's gap, and each method has its own lowest charge there. The elements have r²SCAN's structures and magnetic orders in each method, but for weak moments and moves worth under 0.05 eV, and any change that r²SCAN found in a larger supercell is added in each. Unless it's noted otherwise, the r²SCAN and rev-vdW-DF2 values are VASP's, shifted by our DFT code's difference from it on single points in r²SCAN. The HSE06 value comes from the same code and supercells as its levels, with no dispersion forces. The rev-vdW-DF2 value comes from single points in VASP on r²SCAN's structures and spins, at each charge within 0.5 eV of the lowest in r²SCAN. HSE06's and rev-vdW-DF2's formation energies haven't been checked against measurements. HSE06's value rests on elemental La, and a hybrid is poorly suited to a metal with partly filled d bands.", "r²SCAN": {"program": "VASP, shifted towards our DFT code", "charge": 1, "energy_eV": -1.51}, "HSE06": {"program": "our DFT code", "charge": 1, "energy_eV": -1.36, "by_charge_with_fermi_level_at_valence_band_top_eV": {"+1": -3.04}}, "rev-vdW-DF2": {"program": "VASP, shifted towards our DFT code", "charge": 1, "energy_eV": -1.23}, "agreement": {"on_the_sign": "they agree", "spread_eV": 0.28, "spread_as_percent_of_the_mean_size": 20}}, "explaining_quantities": {"about": "These are for the first supercell, and the charges that came out stable, except those whose energy is only an estimate. Each functional relaxes from the last one's structure, and stops once it's predicted to gain under 8 meV more (16 in r²SCAN, after its first step), so distances may be a few hundredths of an Å off its own minimum, or still the last one's. One k-point can split bonds that should be equal, by as much as 6% for a soft centre in a narrow gap, and so a splitting of that size doesn't show a real distortion. A guest's move off its site may be false too. Orbitals are Kohn–Sham ones at the supercell's one k-point, which misses the band edges, and count from that functional's own valence-band top with no correction for the cell's charge, so they aren't transition levels. The nearest atoms needn't all be bonded.", "host_band_edges_on_r²SCAN's_structure_with_the_mean_potentials_aligned": {"r²SCAN": {"valence_band_top_eV": 0.0, "conduction_band_bottom_eV": 2.7}, "HSE06": {"valence_band_top_eV": -0.45, "conduction_band_bottom_eV": 2.92}}, "r²SCAN": {"moments_and_shares": "within VASP's atomic spheres", "nearest_atoms_of_the_replaced_atom_Å": {"S": [2.33, 2.33, 2.34, 2.34]}, "by_charge": {"+1": {"no_atom_moved_in_this_functional": true, "nearest_atoms_Å": {"S": [2.66, 2.66, 2.7, 2.72]}, "guest_off_its_site_Å": 0.27, "largest_move_of_a_host_atom_Å": 0.46, "the_cell's_moment_μB": 0, "highest_filled_orbital": {"eV": -0.17, "percent_on_the_guest": 1}, "lowest_empty_orbital": {"eV": 3.25, "percent_on_the_guest": 59}}, "0": {"is_settled": false, "nearest_atoms_Å": {"S": [2.72, 2.72, 2.73, 2.74]}, "guest_off_its_site_Å": 0.14, "largest_move_of_a_host_atom_Å": 0.48, "percent_of_the_trapped_carrier_on_the_guest": 74}}}, "HSE06": {"moments_and_shares": "Hirshfeld's and Voronoi's, in our DFT code", "nearest_atoms_of_the_replaced_atom_Å": {"S": [2.33, 2.33, 2.34, 2.34]}, "by_charge": {"+1": {"is_settled": false, "nearest_atoms_Å": {"S": [2.65, 2.65, 2.69, 2.71]}, "guest_off_its_site_Å": 0.27, "largest_move_of_a_host_atom_Å": 0.45, "the_cell's_moment_μB": 0, "highest_filled_orbital": {"eV": -0.2, "percent_on_the_guest": 1}, "lowest_empty_orbital": {"eV": 4.17, "percent_on_the_guest": 11}}}}, "DD-RSH-CAM": {"moments_and_shares": "Hirshfeld's and Voronoi's, in our DFT code", "nearest_atoms_of_the_replaced_atom_Å": {"S": [2.33, 2.33, 2.34, 2.34]}, "by_charge": {"+1": {"is_settled": false, "nearest_atoms_Å": {"S": [2.65, 2.65, 2.69, 2.71]}, "guest_off_its_site_Å": 0.28, "largest_move_of_a_host_atom_Å": 0.45, "the_cell's_moment_μB": 0, "highest_filled_orbital": {"eV": -0.21, "percent_on_the_guest": 1}, "lowest_empty_orbital": {"eV": 4.91, "percent_on_the_guest": 34}}, "0": {"is_settled": false, "nearest_atoms_Å": {"S": [2.65, 2.66, 2.77, 2.81]}, "guest_off_its_site_Å": 0.79, "largest_move_of_a_host_atom_Å": 0.76, "the_cell's_moment_μB": 1, "moment_on_the_guest_μB": 0.48, "highest_filled_orbital": {"eV": 3.53, "percent_on_the_guest": 43}, "lowest_empty_orbital": {"eV": 4.98, "percent_on_the_guest": 6}}}}}, "structure": {"host": {"relaxed_in": "r²SCAN", "relaxed_by": "our DFT code", "cell": {"a": 5.39}, "sites": [["Zn", "4a", 0, 0, 0], ["S", "4c", 0.25, 0.25, 0.25]], "starting_structure": "a measured one from the Crystallography Open Database"}, "defect_in_r²SCAN": {"supercell_vectors_Å": [[-8.085, 0.0, 8.085], [0.0, 8.085, 8.085], [-8.085, 8.085, 0.0]], "the_16_nearest_atoms_from_the_guest_by_charge_Å": {"+1": [["S", 1.58, -1.35, -1.67], ["S", -1.67, -1.35, 1.57], ["S", 1.45, 1.76, 1.44], ["S", -1.49, 1.72, -1.49], ["Zn", -0.04, -2.52, 2.75], ["Zn", 2.75, -2.52, -0.03], ["Zn", -0.06, -2.52, -2.84], ["Zn", -2.84, -2.52, -0.07], ["Zn", 2.71, 0.25, 2.7], ["Zn", -2.77, 0.24, -2.77], ["Zn", -2.82, 0.31, 2.73], ["Zn", 2.73, 0.31, -2.82], ["Zn", -0.08, 3.0, 2.68], ["Zn", 2.69, 3.0, -0.08], ["Zn", -2.76, 2.98, -0.01], ["Zn", 0.0, 2.98, -2.76]], "0, not settled": [["S", -1.65, -1.51, 1.55], ["S", 1.57, -1.47, -1.67], ["S", 1.55, 1.69, 1.49], ["S", -1.53, 1.63, -1.59], ["Zn", -0.02, -2.65, 2.7], ["Zn", 2.75, -2.64, -0.07], ["Zn", 2.73, 0.11, 2.68], ["Zn", -2.79, -2.64, -0.09], ["Zn", -2.77, 0.16, 2.67], ["Zn", -0.03, -2.63, -2.84], ["Zn", -0.06, 2.85, 2.65], ["Zn", 2.72, 0.15, -2.82], ["Zn", -2.75, 0.1, -2.8], ["Zn", 2.7, 2.85, -0.11], ["Zn", -2.72, 2.84, -0.03], ["Zn", 0.02, 2.84, -2.78]]}}}, "notes": {"on all the methods": ["Charges from +1 to −1 were calculated, in a supercell of 54 atoms whose images lie 11.4 Å apart. There, at one mean-value k-point, away from Γ, VASP relaxed 33 defect structures with PBEsol, and then, with r²SCAN, the best at each charge that the defect held. A relaxation stops, often at its first step in the second functional, once it is predicted to gain under 4 meV more in the first or 8 meV in the second (16 after its first step), and that gain is counted. One that runs out of steps may have up to 50 meV left. The size correction (after Kumagai and Oba) uses a static permittivity of 8.5. Of the structures in PBEsol, 16 began from random distortions, at charges of +1 and −1. Where PBEsol left other forms near the best there, the lowest few were relaxed in r²SCAN too. Last, two in PBEsol began from the best structure of a nearby charge. That stage, with its finds carried to nearby charges, lowered the first supercell's own state by 0.11 eV at −1. Since the first supercell's size can decide between close structures, one more of them, at a charge of +1, was relaxed in r²SCAN in a larger one too. No clearly lower state came of that.", "Only the nearest neighbours are listed, so longer bonds may be left out.", "Every value leaves out spin–orbit coupling, which in r²SCAN narrows the host's gap by 0.02 eV (1%).", "The host was relaxed with its symmetry kept. On a coarser k-mesh that both codes took, VASP's gap with the supercell's PAW files differs from our DFT code's in HSE06 by −0.023 eV (−0.7%), and in DD-RSH-CAM by −0.018 eV (−0.4%).", "DD-RSH-CAM's share of exact exchange comes from the electronic permittivity in r²SCAN, and wasn't made self-consistent. Fitted to the screening in the random-phase approximation on r²SCAN's bands, its inverse range is 1.30 Å⁻¹.", "The search can still miss a lower structure. In 91 settled defects of a random sample, twelve further random starting structures at each charge that they held lowered the least energy at some Fermi level by over 0.1 eV in 11, in r²SCAN's first supercell. The median of those falls was 0.4 eV (17% of the gap), and the largest 1.9 eV. Counting unstable charges too, 27 of 424 states fell by over 0.1 eV. This record's values include no such further random structures.", "At a charge of −1, the stage with random starts replaced the search's earlier state, for a gain of under 0.5 eV. That earlier state didn't go on to any larger supercell or hybrid, where it could be the lower. ", "To scale any error here, 0.1 eV is 3% of this crystal's gap in HSE06. The tests and other runs of ours that the methods' notes cite mostly used earlier builds of the programs."], "on r²SCAN": ["Aligned by the mean electrostatic potential, HSE06's valence-band top lies 0.45 eV below r²SCAN's, and its conduction-band bottom 0.22 eV above r²SCAN's, whose gap is 2.70 eV with the supercell's settings. Unless it is said below, a deep level stays put while those edges move, so its depth changes by that edge's shift.", "With r²SCAN, VASP also relaxed the states that are stable or nearly so in a larger supercell, of 128 atoms whose images lie 15.2 Å apart, and corrected them likewise. That changed their energies by −0.12 eV at +1, −0.20 eV at 0 with the electron trapped and −0.05 eV at −1. The results include those changes, while the structures and the relaxation that follows a capture are the first cell's. Any other charge takes the change of the nearest one that was repeated without a trapped carrier. Counting from the valence-band top, the first cell alone gave (+1/0) at 3.31 eV. Not all of that is settled. A still larger cell might move the formation energy by up to as much again, either way.", "It isn't known whether the defect can turn negative.", "At a charge of +1, it has 4 S at 2.66 to 2.72 Å, where Zn had 4 S at 2.33 Å, and lies 0.3 Å off the site. At a charge of 0 the defect has the localised electron. 74% of its orbital is on one La. The La's 4 bonds to S, of 2.66 to 2.72 Å, lengthen by between 0.03 and 0.06 Å.", "At a charge of −1 it or the atoms near it can rearrange, but the best such structure that was found misses being stable by 0.32 eV where it comes nearest: it has 4 S at 2.67 to 2.84 Å and 1 Zn at 2.98 Å, where Zn had 4 S at 2.33 Å, and lies 0.6 Å off the site, and one Zn atom has moved 1.2 Å towards the defect's site.", "The following capture's numbers are only for information, and aren't settled, since the energy of one of its two charges isn't. At a charge of 0 the defect can capture a hole from the valence-band top, which frees 3.22 eV. The atoms then move, by 2.0 amu^½ Å in mass-weighted distance, and give 0.26 eV to phonons, so the emission peaks at 2.96 eV. Of that relaxation, 0.14 eV is the correction for the cell's size, mostly for the ions' polarisation beyond it. The motion and its forces are only those within the cell. By the forces that set off that motion, the phonons' mean energy is 33 meV, and so the Huang–Rhys factor is 7.8. That makes the band 0.22 eV wide at half its height in the cold, and 0.29 eV at 300 K. The two states' parabolas cross 8.5 eV up, which is the classical barrier to capture without light. Any error in HSE06's gap passes into these energies.", "Where La has a partly filled d or f shell, its levels are less sure, since r²SCAN misplaces such a shell.", "At a charge of 0 the electron settles on La, whose empty 4f levels r²SCAN puts too low, so that charge's energy and levels aren't settled.", "These numbers aren't settled, and are only for information. With the Fermi level at the valence-band top, the formation energy came out at 3.34 eV at a charge of 0. A localised carrier's energy is from an orbital of the distorted cell without it, and moves with its band edge from r²SCAN to HSE06. Counted from the valence-band top, the runs put the level (+1/0) at 3.22 eV.", "The supercell's shape and volume were held, and the strain around this La reaches its images, so the formation energies may be too high or too low.", "HSE06 often makes so wide a gap too narrow, by a few tenths of an eV or, in the widest, by over 2 eV, so levels may lie further from one edge or both than is given, and one just inside the true gap may be missed. The edges' error also passes into the formation energies of charged states, and of those with a shallow or localised carrier.", "The chemical potentials rest on energies at 0 K in r²SCAN, by our DFT code, of the elements, the host and any competing phases, each relaxed within its symmetry and searched for lower magnetic states in small cells. Those phases were picked from lists of known and predicted crystals by earlier calculations and learned potentials' estimates, so one may have been missed. Unmeasured cells that seem to be only the host with a little of the guest weren't counted."], "on HSE06": ["Our DFT code then relaxed the perfect cell and five of the defect's structures in HSE06, on the same lattice. The perfect cell's atoms hardly moved. The valence-band top is the perfect cell's highest level, moved by HSE06's step from its k-point to the true top, and the gap of 3.4 eV is HSE06's by our DFT code.", "The study in r²SCAN has these doubts. At a charge of 0 the electron settles on La, whose empty 4f levels r²SCAN puts too low, so that charge's energy and levels aren't settled. The hybrid started only from its structures and what those became in the other hybrid, so a level beside a charge of 0 isn't settled here either.", "At each structure's end our DFT code searched for a lower electronic state, with the net spin free. The atoms were held in that search, so it can miss a state that is lower only once they have moved. For the states that count it found none more than 0.03 eV lower.", "At a charge of 0 the defect was also relaxed from the structure and spin that it has in DD-RSH-CAM, which gave no clearly lower state that it holds tightly.", "With r²SCAN, VASP also relaxed the states that are stable or nearly so in a larger supercell, of 128 atoms whose images lie 15.2 Å apart, and corrected them likewise. That changed their energies by −0.12 eV at +1, −0.20 eV at 0 and −0.05 eV at −1. HSE06 wasn't run in that cell, and its energies at those charges are given the same changes. Any other charge takes the change of the nearest one that was repeated without a trapped carrier. Where its own electron is spread and not trapped, that state takes the change of the one without it.", "As the Fermi level rises through the gap, the defect's charge seems to go from +1 to 0. (+1/0) is shallow: no deeper state of its electron was found, and a hydrogen-like model with a calculated band mass of 0.2 free-electron masses binds it by roughly 0.038 eV. No negative state was found to be stable in the gap (but no starting structure put a second electron into the first one's distortion).", "Counting from the valence-band top, the study from r²SCAN's energies, in the same gap, has (+1/0) at 3.22 eV. That study's energy at a charge of 0 isn't plain r²SCAN's, whose self-interaction tends to spread a carrier. The trapped electron's energy is taken from its orbital, as calculated in the same structure without that carrier. Not all of that study's levels are settled.", "At a charge of +1, it has 4 S at 2.65 to 2.71 Å, where Zn had 4 S at 2.33 Å, and lies 0.3 Å off the site.", "At a charge of −1 it can rearrange, but the best such structure that was found misses being stable by 0.41 eV where it comes nearest: it has 4 S at 2.66 to 2.83 Å and 1 Zn at 3.00 Å, where Zn had 4 S at 2.33 Å, and lies 0.6 Å off the site, and one Zn atom has moved 1.1 Å towards the defect's site.", "The defect's own relaxation in HSE06 gained 0.01 eV at +1, 0.22 eV at 0 and 0.03 eV at −1.", "Where La has a partly filled d or f shell, its levels are less sure, since its starting structures and spins come from semilocal functionals, and a hybrid too can misplace such a shell.", "HSE06 often makes so wide a gap too narrow, by a few tenths of an eV or, in the widest, by over 2 eV, so levels may lie further from one edge or both than is given, and one just inside the true gap may be missed."], "on DD-RSH-CAM": ["Our DFT code then relaxed the perfect cell and five of the defect's structures in DD-RSH-CAM, on the same lattice. The perfect cell's atoms hardly moved. The valence-band top is the perfect cell's highest level, moved by DD-RSH-CAM's step from its k-point to the true top, and the gap of 4.1 eV is DD-RSH-CAM's by our DFT code. DD-RSH-CAM's share of exact exchange falls from 100% at short range to 18% at long range, which is the inverse of the crystal's electronic permittivity, and is half way between at 0.4 Å.", "The study in r²SCAN has these doubts. At a charge of 0 the electron settles on La, whose empty 4f levels r²SCAN puts too low, so that charge's energy and levels aren't settled. The hybrid started only from its structures and what those became in the other hybrid, so a level beside a charge of 0 isn't settled here either.", "At each structure's end our DFT code searched for a lower electronic state, with the net spin free. The atoms were held in that search, so it can miss a state that is lower only once they have moved. For the states that count it found none more than 0.03 eV lower.", "At a charge of 0 the defect was also relaxed from the structure and spin that it has in HSE06, which gave no clearly lower state that it holds tightly.", "With r²SCAN, VASP also relaxed the states that are stable or nearly so in a larger supercell, of 128 atoms whose images lie 15.2 Å apart, and corrected them likewise. That changed their energies by −0.12 eV at +1, −0.20 eV at 0 and −0.05 eV at −1. DD-RSH-CAM wasn't run in that cell, and its energies at those charges are given the same changes. Any other charge takes the change of the nearest one that was repeated without a trapped carrier. Where its own electron is spread and not trapped, that state takes the change of the one without it.", "As the Fermi level rises through the gap, the defect's charge seems to go from +1 to 0. (+1/0) isn't settled, and came out 3.92 eV above the valence-band top and 0.18 eV below the conduction-band bottom. No negative state was found to be stable in the gap (but no starting structure put a second electron into the first one's distortion).", "Counting from the valence-band top, the study from r²SCAN's energies, in HSE06's gap of 3.4 eV, has (+1/0) at 3.22 eV. That puts (+1/0) 0.15 eV below HSE06's conduction-band bottom. That study's energy at a charge of 0 isn't plain r²SCAN's, whose self-interaction tends to spread a carrier. The trapped electron's energy is taken from its orbital, as calculated in the same structure without that carrier. Not all of that study's levels are settled.", "At a charge of +1, it has 4 S at 2.65 to 2.71 Å, where Zn had 4 S at 2.33 Å, and lies 0.3 Å off the site. At a charge of 0, with one unpaired electron and 48% of the atoms' spin on one La, it has 4 S at 2.65 to 2.81 Å, where Zn had 4 S at 2.33 Å, and lies 0.8 Å off the site, and 2 S atoms have moved 0.6 to 0.8 Å away from the defect's site.", "At a charge of −1 it can rearrange, but the best such structure that was found misses being stable by 0.15 eV where it comes nearest: it has 4 S at 2.63 to 2.82 Å and 1 Zn at 3.05 Å, where Zn had 4 S at 2.33 Å, and lies 0.7 Å off the site, and one Zn atom has moved 1.0 Å towards the defect's site.", "The defect's own relaxation in DD-RSH-CAM gained 0.02 eV at +1, 0.33 eV at 0 and 0.07 eV at −1.", "The following capture's numbers are only for information, and aren't settled, since its level isn't. At a charge of 0 the defect can capture a hole from the valence-band top, which frees 3.92 eV. The atoms then move, by 8.9 amu^½ Å in mass-weighted distance, and give 0.48 eV to phonons, so the emission peaks at 3.44 eV. Of that relaxation, 0.13 eV is the correction for the cell's size, mostly for the ions' polarisation beyond it. The motion and its forces are only those within the cell. By the forces that set off that motion, the phonons' mean energy is 21 meV, and so the Huang–Rhys factor is 23. That makes the band 0.24 eV wide at half its height in the cold, and 0.38 eV at 300 K. The two states' parabolas cross 6.2 eV up, which is the classical barrier to capture without light. Any error in DD-RSH-CAM's gap passes into these energies.", "Where La has a partly filled d or f shell, its levels are less sure, since its starting structures and spins come from semilocal functionals, and a hybrid too can misplace such a shell."]}, "run_times": ["HSE06 single point, with a search for lower states, in our DFT code (54 atoms): 116 s on 8 vCPUs (AMD EPYC).", "HSE06 relaxation, with a search for lower states, in our DFT code, 7 runs (54 atoms): 53 to 709 s each on 8 vCPUs (AMD EPYC, Intel Xeon).", "HSE06 band edges of the host in our DFT code (2 atoms): 4 s on 16 vCPUs (AMD EPYC).", "DD-RSH-CAM single point, with a search for lower states, in our DFT code, 2 runs (54 atoms): 61 to 165 s each on 8 vCPUs (AMD EPYC).", "DD-RSH-CAM relaxation, with a search for lower states, in our DFT code, 8 runs (54 atoms): 70 to 977 s each on 8 vCPUs (AMD EPYC, Intel Xeon).", "DD-RSH-CAM band edges of the host in our DFT code (2 atoms): 7 s on 16 vCPUs (AMD EPYC).", "HSE06 single point of a reference in our DFT code, 2 runs (2 to 4 atoms): 15 to 62 s each on 8 vCPUs (AMD EPYC).", "r²SCAN single point, with a search for lower states, in our DFT code, 3 runs (54 atoms): 30 to 119 s each on 8 vCPUs (AMD EPYC, Intel Xeon).", "r²SCAN single point of a reference in our DFT code, 2 runs (2 to 4 atoms): 3 to 9 s each on 8 vCPUs (AMD EPYC, Intel Xeon)."]}